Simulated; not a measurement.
{"formula": "Ni2PdTe6", "space_group": "P-31m", "property": "band gap", "method": {"name": "HSE06, without phonons or spin–orbit coupling, but for the values that name the coupling", "program": "dft", "known_error": "In our tests HSE06 closed several narrow gaps, of up to 0.3 eV, and an optical one of 0.75 eV. A zero can also be false where the real crystal has a lower symmetry."}, "notes": ["The calculation keeps the crystal's symmetry, so it could miss a gap that needs orbitals or charges to order, or atoms to pair."], "structure": {"cell": {"a": 6.795, "c": 5.241}, "sites": [["Ni", "2c", "1/3", "2/3", 0], ["Pd", "1a", 0, 0, 0], ["Te", "6k", 0.3462, 0, 0.2519]], "relaxed_in": "r²SCAN+rVV10", "starting_structure": "a calculated one from the Alexandria database"}, "values": {"band_gap_eV": 0.0, "band_gap_with_spin_orbit_eV": 0.0}, "ground_state": {"method": "r²SCAN+rVV10", "program": "dft", "energy_above_hull_meV_per_atom": 4, "band_gap_eV": 0.0, "band_gap_with_spin_orbit_eV": 0.0, "magnetic_order": "none"}, "notes_on_the_results": {"notes": ["When HSE06 is made self-consistent with spin–orbit coupling, there is still no gap."]}, "run_times": {"this_property": ["HSE06 single point with band energies (9 atoms, 80 k-points, bands at 6 k-points): 47 s on 16 vCPUs (AMD EPYC).", "HSE06 single point (9 atoms, 80 k-points): 18 s on 16 vCPUs (AMD EPYC).", "r²SCAN+SOC single point with band energies (9 atoms, 175 k-points, with a search for the band edges over many further k-points): 11 s on 16 vCPUs (AMD EPYC).", "HSE06+SOC single point with band energies (9 atoms, 80 k-points, bands at 2 k-points): 3.0 min on 32 vCPUs (AMD EPYC).", "r²SCAN single point, 2 runs (9 atoms): 9 s (80 k-points) and 23 s (640 k-points) on 4 vCPUs (AMD EPYC).", "r²SCAN single point with band energies (9 atoms, 288 k-points, bands at 157 k-points): 8 s on 16 vCPUs (AMD EPYC).", "Together these used 2.0 vCPU-hours."]}}